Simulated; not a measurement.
{"formula": "PrScTeO6", "space_group": "P-31c", "property": "refractive index and optical absorption", "method": {"name": "r²SCAN by independent particles, moved to HSE06's gap, without excitons, local fields, phonons or spin–orbit coupling", "program": "our DFT code", "known_error": "We have no test with 4f electrons held in the core, and in our tests on 54 other crystals with direct gaps over 1.2 eV, it missed the refractive index measured below the gap by 3% on average."}, "notes": ["If p, d or f levels of Te form a band edge, spin–orbit coupling mixes them, which can brighten a weak or forbidden transition, though not one that parity forbids. The 4f electrons of Pr are held in the core, so every transition from or to them is missing, and the real crystal can absorb light below these onsets.", "The remaining notes are on the crystal's structure and ground state.", "Pr is calculated as trivalent, with its 4f electrons held in the core, so their moment and levels are left out. Its PAW file is pslibrary's, regenerated with an added f projector that was set by agreement with VASP.", "Pr's filled 4f level can really lie above the anions' bands, and narrow the gap greatly.", "The gap in r²SCAN is usually too narrow, unless a real 4f level lies inside it.", "The ground state's values with spin–orbit coupling are our DFT code's without it, plus the changes that VASP finds in r²SCAN, since our DFT code can't add it with our PAW files that hold 4f electrons in the core."], "values": {"refractive_index_at_long_wavelengths": 1.88, "electronic_permittivity": 3.53, "refractive_index_at_589_nm": 1.91, "refractive_index_at_589_nm_by_polarisation": {"across c": 1.93, "along c": 1.87}, "birefringence_at_long_wavelengths": 0.053, "birefringence_at_589_nm": 0.057, "abbe_number": 44, "onset_of_direct_absorption_at_1_per_μm_eV": 5.62, "onset_above_band_gap_eV": 0.36, "onset_of_direct_absorption_at_10_per_μm_eV": 5.9, "direct_absorption_at_589_nm_per_μm": 0, "efficiency_of_an_ideal_solar_cell_0.5_μm_thick_by_direct_absorption_percent": 0.0}, "structure": {"cell": {"a": 5.34, "c": 10.131}, "sites": [["Pr", "2b", 0, 0, 0], ["Sc", "2c", "1/3", "2/3", 0.25], ["Te", "2d", "2/3", "1/3", 0.25], ["O", "12i", 0.025, 0.3795, 0.6427]], "relaxed_in": "r²SCAN", "starting_structure": "a calculated one from the Alexandria database"}, "ground_state": {"method": "r²SCAN", "program": "our DFT code", "energy_above_hull_meV_per_atom": 18, "magnetic_order_without_4f_moments": "none"}, "notes_on_the_results": {"notes": ["Every transition is moved up by 1.18 eV, which makes the least direct gap 5.33 eV, as in HSE06. The band gap in HSE06 is 5.26 eV, and without phonons nothing is absorbed between the two.", "The transition across r²SCAN's least direct gap, at M, is weak: its Kane energy 2|p|²/m is 0.02 eV, as a mean over polarisations (0.01 across c and 0.03 along c). The first transition at that point whose mean Kane energy is 1 eV or more lies 2.46 eV higher.", "The polarisations' onsets lie close together: their spread, from where one reaches 1 per μm to where all do, is 0.01 eV.", "Up to 12 eV, the mean ε₂, smoothed by 0.1 eV, has peaks of 2.5 at 6.4 eV, 4.4 at 8.1 eV and 7.0 at 10.4 eV.", "The onsets share the error of HSE06's gap. In our tests on crystals other than halides to which it gave 4 to 6 eV, HSE06 missed 14 measured band gaps by 0.4 eV on average, nearly always too narrow, and 28 edges of absorption by as much, either way."]}, "run_times": {"this_property": ["Our DFT code, HSE06 single point (18 atoms, 32 k-points): 21 s on 16 vCPUs (AMD EPYC).", "Our DFT code, r²SCAN single point with independent-particle optics (18 atoms, 75 k-points, 148 bands, k·p interpolation between the k-points): 25 s on 4 vCPUs (AMD EPYC).", "Our DFT code, r²SCAN single point with independent-particle optics (18 atoms, 75 k-points, 1 k-point for the optics, 52 empty bands): 8 s on 4 vCPUs (AMD EPYC).", "Together these used 7.8 vCPU-minutes."]}}